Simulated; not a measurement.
{"formula": "MgGa2V3O8", "space_group": "C2/m", "property": "surface energy and band edges", "of": {"face": "(1 1 0)", "terminations": ["V, with Ga at 0.65 Å beneath it as cut", "Ga, with 4 O at 0.66 Å beneath it as cut"]}, "method": {"name": "r²SCAN on a slab, with HSE06 for the band edges that are marked so", "program": "dft", "known_error": "Magnets with a gap are untested, and on ten faces of other crystals ionisation energies were on average 0.8 eV too low in r²SCAN and 0.4 eV off in HSE06, and up to 1.7 and 1.1 too low."}, "notes": ["The slab was started in the crystal's magnetic order, and no other was tried at the face.", "The band edges given are the crystal's own.", "The surface stress is rough: in our test on one face of a metal, it went from 0.8 to 1.9 N/m with the mesh and the thickness.", "The moments are sizes, for each element's outermost atoms, however deep those lie. Each is within a sphere whose radius is about 0.4 of its atom's shortest bond, so a change in that bond at the face changes the value by that alone.", "The cut breaks 9.9 V–O (2.01 to 2.07 Å) and 6.6 Ga–O (1.86 Å) bonds per nm², for the two new faces together.", "The slab's two sides differ, so its energy and stress are their means, and any pair of numbers is in the order of the terminations.", "The slab's atoms weren't shaken in DFT, so any distortion that orders the orbitals at the face may have been missed. In our tests with a U on six faces whose ions have a choice of orbitals, shaking lowered two surface energies, by 12 and 23%.", "The slab is bare and stoichiometric. A learned potential (PET-OMat) chose its cut and starting positions, from which r²SCAN relaxed it, with its middle held. A reconstruction may have been missed.", "The remaining notes are on the crystal's structure and ground state.", "r²SCAN can choose the wrong magnetic order, or give one to a crystal that really has none."], "caution": "Some of these results are doubtful; see the notes after them.", "structure": {"cell": {"a": 10.129, "b": 5.835, "c": 5.925, "beta": 124.38}, "sites": [["Mg", "2a", 0, 0, 0], ["Ga", "4i", 0.3768, 0, 0.13], ["V", "2c", 0, 0, 0.5], ["V", "4f", 0.25, 0.25, 0.5], ["O", "4i", 0.245, 0, 0.2555], ["O", "4i", 0.2463, 0, 0.7412], ["O", "8j", 0.004, 0.2408, 0.2545]], "relaxed_in": "r²SCAN", "starting_structure": "a guess, made by putting other elements into another crystal's structure, and relaxing or resizing it with learned potentials", "slab": {"atoms": 140, "thickness_A": 23.9, "surface_cell": {"a": 5.97, "b": 10.13, "gamma": 89.0}}}, "values": {"mean_surface_energy_J_per_m2": 1.77, "ionisation_energy_eV": [4.34, 4.65], "electron_affinity_eV": [3.92, 4.23], "ionisation_energy_hse06_eV": [4.68, 5.47], "electron_affinity_hse06_eV": [3.03, 3.82], "work_function_eV": [4.2, 4.51], "mean_tensile_surface_stress_averaged_over_directions_N_per_m": 0.3, "outer_atoms_move_out_from_slab_middle_A": [{"V": -0.23}, {"Ga": -0.53}], "moment_within_spheres_of_topmost_atoms_μB": [{"V": 1.83}, {"V": 1.23}], "their_moment_within_spheres_in_the_crystal_μB": [{"V": 1.65}, {"V": 1.7}]}, "ground_state": {"method": "r²SCAN", "program": "dft", "energy_above_hull_meV_per_atom": 0, "magnetic_order": "antiferromagnetic"}, "notes_on_the_results": {"notes": ["The slab has next to no gap. That may be because its faces have states of their own or charge passes between them, but also because its d or f electrons have filled other orbitals than in the crystal, so all its values are doubtful.", "HSE06 was run on a mesh that is coarse for a slab with no gap, so its band edges are less sure.", "In r²SCAN+U (U = 1 eV on V) the crystal is a metal. Here it's relaxed and cut without the U, which our slabs keep only for closed shells, or for magnets with a clear gap. The slab's d or f electrons may still have settled in other orbitals than the crystal's, which isn't checked directly.", "Another cut of this face gives 1.75 J/m², as the mean of its two sides.", "The remaining notes are on the crystal's structure and ground state.", "The crystal's structure is within 0.1 Å of space group R-3m.", "In its magnetic order, a distortion strains the crystal by up to 0.6% and shifts atoms by up to 0.05 Å, which is averaged out in the structure that is given.", "Without a U, the gap in r²SCAN of a compound with moments on an open d shell can be several times too narrow."]}, "run_times": {"this_property": ["The learned potential PET-OMat, first guess at the structure, which DFT may not use (28 atoms): 10 s on 4 vCPUs (AMD EPYC).", "The learned potential PET-OMat, screening and relaxations of candidate slabs, 4 runs: from 1.9 min (at most 96 atoms, 1 face) to 11 min (at most 200 atoms, 7 faces) on 16 vCPUs (AMD EPYC), summing to 25 min.", "r²SCAN single point, 28 runs (spin-polarised): from 22 s (28 atoms, 5×5×5 k-mesh) to 27 min (84 atoms, 100 k-points, cell with vacuum) on 16 vCPUs, summing to 3.1 h.", "r²SCAN single point, 4 runs (140 atoms, 60 k-points, spin-polarised, cell with vacuum): 14 to 31 min each on 32 vCPUs, summing to 99 min.", "r²SCAN relaxation in a fixed cell, 12 runs (spin-polarised, cell with vacuum): from 2.4 min (84 atoms, 12 k-points, 7 steps) to 11 min (84 atoms, 28 k-points, 6 steps) on 16 vCPUs, summing to 63 min.", "r²SCAN relaxation in a fixed cell, 2 runs (140 atoms, 28 k-points, spin-polarised, cell with vacuum): 24 min (7 steps) and 29 min (6 steps) on 32 vCPUs (Intel Xeon).", "r²SCAN single point with band energies, 6 runs (spin-polarised): from 10 s (28 atoms, 24 k-points, bands at 1 k-point) to 16 min (140 atoms, 15 k-points, bands at 22 k-points, cell with vacuum) on 16 vCPUs, summing to 36 min.", "r²SCAN single point with band energies (140 atoms, 60 k-points, bands at 22 k-points, spin-polarised, cell with vacuum): 39 min on 32 vCPUs (Intel Xeon).", "HSE06 single point with band energies (28 atoms, 24 k-points, bands at 2 k-points, spin-polarised): 3.0 min on 16 vCPUs (Intel Xeon).", "HSE06 single point, 4 runs (spin-polarised, cell with vacuum): from 5.0 min (56 atoms, 9 k-points) to 12 min (84 atoms, 6 k-points) on 16 vCPUs, summing to 36 min.", "HSE06 single point, 2 runs (84 atoms, 8 k-points, spin-polarised, cell with vacuum): 18 to 19 min each on 32 vCPUs.", "Together these used 215 vCPU-hours.", "These runs were for 6 cuts of its faces together."]}}